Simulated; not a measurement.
{"formula": "PrCo9Si4", "space_group": "I4/mcm", "property": "magnetic ground state among collinear orders", "method": {"name": "r²SCAN", "program": "our DFT code", "known_error": "On metals of V to Ni other than oxides and halides in our tests, it told rightly whether a magnet has a net moment or is an antiferromagnet in 82 of 96, made strong magnets' net moments 14% too large on average, and gave moments to 13 of 22 that have no magnetic order. Its competing phases and elements may have used any of our builds. Put on one zero, their energies agreed within 0.13 meV per atom in nine of ten, but about one magnetic run in fifty ended in another state."}, "notes": ["The moments are spins alone, and a site's is that within a sphere whose radius is about 0.4 of its atom's shortest bond.", "A label such as Co1 counts that element's sites, in the structure's order.", "The polarisation is averaged over about 0.1 eV.", "Moments that are too large can reverse the polarisation's sign, as they do in iron.", "Pr is calculated as trivalent, with its 4f electrons held in the core, so their moment and levels are left out. Its PAW file is pslibrary's, regenerated with an added f projector that was set by agreement with VASP.", "In our tests r²SCAN made most magnetic metals' net moments too large, a few by over half. A weak moment can be several times too large, and even a large one may not be real."], "caution": "Some of these results are doubtful; see the notes after them.", "values": {"magnetic_order_without_4f_moments": "ferromagnetic", "kind_of_order_is_decided_in_this_method": true, "net_moment_without_4f_moments_μB_per_formula_unit": 10.15, "magnetisation_without_4f_moments_T": 0.69, "site_moments_without_4f_moments_μB": {"Pr": -0.06, "Co1": 1.25, "Co2": 1.65, "Co3": 0.86, "Si": -0.05}, "spin_polarisation_at_fermi_level_percent_without_4f_moments": 43, "list_of_orders": [{"order": "parallel spins", "energy_meV_per_magnetic_atom": 0}, {"order": "spins opposed in none of the Co2–Co2 pairs at 2.27 Å, none of the Co1–Co2 pairs at 2.39 Å, none of the Co1–Co3 pairs at 2.51 Å and half of the Co3–Co3 pairs at 2.55 Å", "energy_meV_per_magnetic_atom": 12.2}, {"order": "spins opposed in none of the Co2–Co2 pairs at 2.27 Å, none of the Co1–Co2 pairs at 2.39 Å, none of the Co1–Co3 pairs at 2.51 Å and all of the Co3–Co3 pairs at 2.55 Å", "energy_meV_per_magnetic_atom": 22}, {"order": "spins opposed in all of the Co2–Co2 pairs at 2.27 Å, none of the Co1–Co2 pairs at 2.39 Å, none of the Co1–Co3 pairs at 2.51 Å and none of the Co3–Co3 pairs at 2.55 Å", "energy_meV_per_magnetic_atom": 121}]}, "structure": {"cell": {"a": 7.706, "c": 11.586}, "sites": [["Pr", "4a", 0, 0, 0.25], ["Co", "4d", 0, 0.5, 0], ["Co", "16k", 0.0679, 0.1969, 0], ["Co", "16l", 0.1277, 0.6277, 0.3201], ["Si", "16l", 0.1675, 0.6675, 0.124]], "relaxed_in": "r²SCAN", "starting_structure": "a calculated one from the Materials Project"}, "ground_state": {"method": "r²SCAN", "program": "our DFT code", "energy_above_hull_meV_per_atom": 0}, "notes_on_the_results": {"notes": ["By their coarse meshes of k-points, the list's energies can be several meV off.", "This is the lowest state found from 20 collinear starts. The list's distances and energies, per Co, are from rougher runs with fewer k-points, on the structure relaxed from parallel spins. With the two compared states relaxed and with the full k-points, the best other state of short period (spins opposed in none of the Co2–Co2 pairs at 2.27 Å, none of Co1–Co2 at 2.39 Å, none of Co1–Co3 at 2.51 Å and all of Co3–Co3 at 2.55 Å) lies 20 meV per Co higher. An order that turns over less often, as with two layers up and two down, or unevenly, as with one spin in four, lies closer to parallel spins, at +11.2 meV per Co with the full k-points, but isn't counted as the best other state. The list leaves out further states, from +25 up.", "The minority spin has a gap of 0.10 eV, with the Fermi level within 0.05 eV of its lower edge."]}}